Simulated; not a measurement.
{"formula": "YPd4AuAl2", "space_group": "I4/mmm", "property": "relaxed structure and formation energy", "method": {"name": "r²SCAN", "program": "dft", "known_error": "On alloys and other crystals with few anions or none in our tests, it missed measured formation enthalpies by 0.05 eV per atom and volumes by 1.5% on average. Its competing phases and elements may have used one too. Put on one zero, their energies agreed within 0.13 meV per atom in nine of ten, but about one magnetic run in fifty ended in another state."}, "notes": ["A learned potential took the relaxation's first steps, and DFT finished it. No distortion of lower symmetry was looked for, except any that an order of spins or orbitals brings, so the crystal may be unstable against one.", "The values with spin–orbit coupling rest on a further run, with no atom moved. All the others leave it out.", "The hull is built from a list of measured and predicted phases of these elements, in the same method. Most of those were relaxed by a learned potential and then loosely by DFT, which in a few left the potential's cell as it was.", "In our tests the cohesive energies of 22 transition metals missed by 0.4 eV per atom on average, and a compound carries its elements' errors in proportion.", "The states at the Fermi level are averaged over about 0.1 eV.", "The formation energy is relative to hcp Y (ferromagnetic in r²SCAN, unlike the real metal; the moments lower that metal by about 40 meV per Y atom), fcc Pd (ferromagnetic in r²SCAN, unlike the real metal; the moments lower that metal by about 10 meV per Pd atom), fcc Au and fcc Al.", "Our list of phases has no other structure of this formula, so none was compared."], "values": {"formation_energy_eV_per_atom": -0.923, "energy_above_hull_meV_per_atom": 0, "cohesive_energy_eV_per_atom": 4.81, "band_gap_eV": 0.0, "states_at_fermi_level_per_eV_per_atom": 0.21, "unenhanced_sommerfeld_coefficient_mJ_per_K2_per_mol_of_atoms": 0.5, "density_g_per_cm3": 9.89, "volume_Å3_per_atom": 16.06, "magnetic_order": "none", "formation_energy_with_spin_orbit_eV_per_atom": -0.923, "band_gap_with_spin_orbit_eV": 0.0, "states_at_fermi_level_with_spin_orbit_per_eV_per_atom": 0.22, "dimensions_of_bonding": 3, "is_polar": false, "nearest_neighbours_Å": {"Pd–Al": 2.57, "Y–Au": 2.97}, "neighbours": {"Y": "4 Au at 2.97 Å and 8 Pd at 2.98 Å [cuboctahedron]", "Pd": "4 Al (2 at 2.57 and 2 at 2.62 Å), 5 Pd (4 at 2.97 and 1 at 3.05 Å), 2 Y at 2.98 Å and 2 Au at 2.98 Å", "Au": "4 Y at 2.97 Å and 8 Pd at 2.98 Å [cuboctahedron]", "Al": "8 Pd (4 at 2.57 and 4 at 2.62 Å) and 4 Al at 2.97 Å [distorted cuboctahedron]"}, "shortest_distances_of_other_pairs_Å": {"Au–Al": 3.6, "Y–Al": 3.67}, "lowest_mixture_of_other_formulas": [{"formula": "YPd5Al2", "space_group": "I4/mmm", "share_of_atoms": 0.5, "formation_energy_eV_per_atom": -0.957, "structure_is_from": "the Materials Project"}, {"formula": "Pd5Al3", "space_group": "Pbam", "share_of_atoms": 0.25, "formation_energy_eV_per_atom": -0.853, "structure_is_from": "the Materials Project"}, {"formula": "YAu2", "space_group": "I4/mmm", "share_of_atoms": 0.188, "formation_energy_eV_per_atom": -0.919, "structure_is_from": "the Materials Project"}, {"formula": "PdAl", "space_group": "P2_13", "share_of_atoms": 0.062, "formation_energy_eV_per_atom": -0.926, "structure_is_from": "the Materials Project"}], "energy_above_that_mixture_meV_per_atom": -1}, "structure": {"cell": {"a": 4.205, "c": 14.531}, "sites": [["Y", "2a", 0, 0, 0], ["Pd", "8g", 0, 0.5, 0.1452], ["Au", "2b", 0, 0, 0.5], ["Al", "4e", 0, 0, 0.2526]], "relaxed_in": "r²SCAN", "before_relaxation": {"source": "a calculated one, made by putting other elements into a structure from the Materials Project or the Crystallography Open Database and relaxing it with the learned potential PET-OMat", "space_group": "I4/mmm", "cell": {"a": 4.242, "c": 14.641}, "sites": [["Y", "2a", 0, 0, 0], ["Pd", "8g", 0, 0.5, 0.1451], ["Au", "2b", 0, 0, 0.5], ["Al", "4e", 0, 0, 0.2525]]}}, "notes_on_the_results": {"notes": ["No lower state came from starting with parallel spins.", "Its electrons could fill whole bands, but these overlap the next by at least 1.55 eV."]}, "run_times": {"relaxation_and_ground_state": ["r²SCAN single point, 5 runs (8 atoms): from 7 s (243 k-points, light settings) to 16 s (800 k-points) on 4 vCPUs (AMD EPYC), summing to 54 s.", "r²SCAN relaxation (8 atoms, 400 k-points, 5 steps): 20 s on 4 vCPUs (AMD EPYC).", "r²SCAN relaxation (8 atoms, 800 k-points, 4 steps): 9 s on 16 vCPUs (AMD EPYC).", "r²SCAN single point with band energies (8 atoms, 400 k-points, bands at 172 k-points): 24 s on 4 vCPUs (AMD EPYC).", "r²SCAN single point with density of states (8 atoms, 147 k-points, 1,176-point k-mesh for the density of states): 18 s on 4 vCPUs (AMD EPYC).", "r²SCAN+SOC single point with density of states (8 atoms, 147 k-points, 1,176-point k-mesh for the density of states): 14 s on 16 vCPUs (AMD EPYC).", "Together these used 14 vCPU-minutes."]}}